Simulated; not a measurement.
{"formula": "TmCuIn", "space_group": "P-62m", "property": "Bader charges", "method": {"name": "r²SCAN, with Bader's analysis of the density", "program": "our DFT code", "known_error": "In our tests on ten compounds of lanthanides with 4f in the core, our DFT code's charge on the lanthanide was 0.03 to 0.08 e higher than VASP's, and no other element's differed by more."}, "notes": ["Sites are numbered by element in the order of the structure's list, and are given only where an element's atoms differ by 0.05 e or more.", "A Bader charge is not an oxidation state: in a salt it's usually smaller, and in an alloy it also counts how the atoms share the space.", "Our own script averages the atoms' charges, and gives any maximum of the density on a bond between two like atoms of a non-metal or metalloid to those atoms.", "Electrons between the atoms, as in an electride, count as an atom's unless the density has a maximum there.", "The remaining notes are on the crystal's structure and ground state.", "Tm is calculated as trivalent, with its 4f electrons held in the core, so their moment and levels are left out. Its PAW file is pslibrary's, regenerated with an added f projector that was set by agreement with VASP."], "structure": {"cell": {"a": 7.403, "c": 3.808}, "sites": [["Tm", "3f", 0.409, 0, 0], ["Cu", "1a", 0, 0, 0], ["Cu", "2d", "1/3", "2/3", 0.5], ["In", "3g", 0.7423, 0, 0.5]], "relaxed_in": "r²SCAN", "starting_structure": "a calculated one from the Open Quantum Materials Database"}, "values": {"mean_charges_e": {"Tm": 1.52, "Cu": -1.05, "In": -0.48}, "charges_of_unlike_sites_e": {"Cu1": -0.77, "Cu2": -1.18}, "mean_basin_volumes_Å3": {"Tm": 16.5, "Cu": 19.8, "In": 23.9}}, "ground_state": {"method": "r²SCAN", "program": "our DFT code", "energy_above_hull_meV_per_atom": 0, "magnetic_order_without_4f_moments": "none"}, "run_times": {"this_property": ["Our DFT code, r²SCAN single point with Bader charges (9 atoms, 637 k-points): 50 s on 4 vCPUs (AMD EPYC)."]}}